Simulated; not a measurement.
{"formula": "Au5SnSi", "space_group": "P4/mmm", "property": "Bader charges", "method": {"name": "r²SCAN, with Bader's analysis of the density", "program": "our DFT code", "known_error": "In our tests on over 100 crystals, our DFT code's and VASP's mean charges of an element differed by 0.01 e in the median, and by about 0.3 e at most, in perchlorates, where our DFT code's match a calculation with all the electrons."}, "notes": ["Sites are numbered by element in the order of the structure's list, and are given only where an element's atoms differ by 0.05 e or more.", "A Bader charge is not an oxidation state: in a salt it's usually smaller, and in an alloy it also counts how the atoms share the space.", "Our own script averages the atoms' charges, and gives any maximum of the density on a bond between two like atoms of a non-metal or metalloid to those atoms.", "Electrons between the atoms, as in an electride, count as an atom's unless the density has a maximum there.", "The values leave out spin–orbit coupling."], "structure": {"cell": {"a": 4.296, "c": 7.026}, "sites": [["Au", "1a", 0, 0, 0], ["Au", "4i", 0, 0.5, 0.2969], ["Sn", "1c", 0.5, 0.5, 0], ["Si", "1b", 0, 0, 0.5]], "relaxed_in": "r²SCAN", "starting_structure": "a calculated one from the Alexandria database"}, "values": {"mean_charges_e": {"Au": -0.35, "Sn": 0.76, "Si": 0.96}, "charges_of_unlike_sites_e": {"Au1": -0.28, "Au2": -0.36}, "mean_basin_volumes_Å3": {"Au": 20.2, "Sn": 17.8, "Si": 10.8}}, "ground_state": {"method": "r²SCAN", "program": "our DFT code", "energy_above_hull_meV_per_atom": 71, "magnetic_order": "none"}, "run_times": {"this_property": ["Our DFT code, r²SCAN single point with Bader charges (7 atoms, 640 k-points): 21 s on 4 vCPUs (AMD EPYC)."]}}